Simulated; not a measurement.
{"material": "amorphous Hf₇₅Si₂₅ oxide", "family": "amorphous high-κ oxides", "design": {"base": "Hf", "second": "Si", "second_percent": 25, "third": null, "third_percent": 0, "fourth": null, "fourth_percent": 0, "nitrogen": 0}, "nominal_atomic_percent": {"Hf": 25.0, "O": 66.67, "Si": 8.33}, "method": "One cell of this glass, which learned potentials quenched from the melt and DFT then relaxed. One cell's values scatter about the glass's. Springs kept the hot anions from pairing. So fast a quench leaves more disorder than a real glass has, and the composition may really crystallise or unmix. VASP then calculated the cells in r²SCAN+rVV10 at one k-point, without spin. A cell counts as relaxed if no force is over 0.15 eV/Å. A learned potential proposes how the ions follow a strain or a field, and directions in which it slides are pinned. That can leave one cell's modulus a fifth too high. The moduli are Voigt's averages, an upper bound. Neighbours are counted within 1.32 times the cation's usual distance to its three nearest anions, and their means are over the cations. The mean bond length averages each kind of bond's median. The formation energy is from the elements' crystals and molecules, whose runs had their own cutoff and k-meshes, with no correction. The electrons' responses are plain r²SCAN's. The spectrum is of independent electrons on a finer mesh, with the empty bands raised by HSE06's shift. Tauc's line is fitted where α is 30,000 to 200,000 per cm, and no gap is given where it ends well below the cells' lowest transitions. The index is at 633 nm, from ε∞ in a finite field, with that spectrum's dispersion.", "check_against_measurements": {"summary": "Against measurements on dense films and bulk glasses of oxides and oxynitrides, this method's mean error, and its root-mean-square error in a change, were: density 1% low and 5% (45 cases); Young's modulus 18% low and 21% (29 cases); index 1% high and 3% (34 cases); dielectric constant κ 3% low and 37% (76 cases); Tauc gap 13% low and 23% (31 cases, and 1 with no value). Over amorphous materials of all sorts, they were 1% high and 2% for 50 bond lengths, and 1% high and 13% for 53 coordination numbers. No formation energy or thermal conductivity was compared.", "properties": {"density": {"bar": "met", "least_change_taken_as_resolved": "12%"}, "Young's modulus": {"bar": "missed, with an error in a change of 21% (23% among films), against a bar of 11% and 64% for predicting no change", "least_change_taken_as_resolved": "26%"}, "refractive index": {"bar": "missed, with an error in a change of 4.1% among films, against a bar of 3.5% and 19% for predicting no change", "least_change_taken_as_resolved": "7%"}, "dielectric constant κ": {"bar": "missed, with an error in a change of 37% (45% among films), against a bar of 15% and 90% for predicting no change", "least_change_taken_as_resolved": "57%"}, "Tauc gap": {"bar": "missed, with an error in a change of 23%, against a bar of 9% and 39% for predicting no change", "least_change_taken_as_resolved": "26%"}, "mean bond length": {"bar": "missed, with an error in a change of 2.7% among films, against a bar of 2% and 22% for predicting no change", "least_change_taken_as_resolved": "4%"}, "mean coordination number": {"bar": "missed, with an error in a change of 13% (15% among films), against a bar of 10% and 69% for predicting no change", "least_change_taken_as_resolved": "17%"}}}, "atoms_in_the_cell": {"Hf": 25, "O": 66, "Si": 8}, "density_g_per_cm3": 7.428, "youngs_modulus_gpa": 126.558, "mean_coordination": 5.636, "mean_bond_length_angstrom": 2.019, "formation_energy_ev_per_atom": -3.519, "static_dielectric_constant": 12.687, "refractive_index": 1.925, "tauc_gap_ev": 5.76, "bulk_modulus_gpa": 121.305, "shear_modulus_gpa": 47.717, "electronic_dielectric_constant": 3.612, "hse06_gap_between_levels_at_gamma_ev": 5.445, "failures": [], "structure_from_the_learned_potential": {"cubic_cell_side_angstrom": 10.892, "positions_angstrom": {"Hf": [[0.728, 9.09, 9.422], [9.482, 9.154, 7.217], [6.542, 10.475, 8.206], [1.355, 4.558, 0.883], [2.775, 7.682, 1.106], [0.076, 1.732, 9.792], [9.02, 4.386, 2.814], [7.858, 0.611, 4.994], [2.771, 2.593, 6.61], [8.133, 7.288, 4.322], [10.116, 5.491, 9.27], [4.488, 0.281, 5.358], [4.758, 5.711, 5.966], [7.947, 5.666, 6.898], [5.39, 9.04, 0.059], [8.467, 8.227, 9.92], [1.849, 6.929, 4.468], [4.14, 4.603, 2.677], [7.952, 2.641, 10.457], [5.708, 3.07, 8.303], [10.467, 4.005, 5.494], [7.01, 5.564, 0.318], [8.05, 10.846, 1.221], [10.259, 7.436, 1.666], [1.433, 1.913, 3.536]], "O": [[9.91, 8.461, 3.483], [7.128, 9.968, 10.262], [8.34, 0.328, 7.317], [3.636, 6.055, 4.141], [1.018, 2.634, 5.607], [0.93, 8.036, 0.23], [9.031, 7.453, 6.171], [2.109, 0.88, 1.914], [8.312, 0.197, 3.172], [6.215, 4.552, 7.018], [3.605, 1.129, 10.54], [8.281, 4.11, 0.956], [9.419, 1.124, 0.013], [1.019, 5.478, 10.043], [4.007, 3.465, 9.298], [9.15, 8.99, 0.862], [3.043, 10.282, 6.394], [7.684, 8.78, 8.064], [6.287, 10.485, 6.125], [8.81, 5.143, 4.8], [5.324, 4.206, 4.434], [2.513, 8.53, 8.331], [4.463, 9.884, 3.859], [6.353, 1.341, 9.112], [1.023, 8.886, 5.054], [1.427, 7.62, 2.616], [0.332, 0.177, 3.722], [4.95, 9.313, 8.86], [6.672, 7.53, 10.779], [4.674, 6.871, 7.677], [2.747, 7.632, 6.078], [8.003, 2.875, 8.218], [6.763, 8.548, 3.72], [3.361, 4.41, 6.575], [1.679, 2.805, 10.723], [10.77, 5.384, 1.893], [0.646, 9.554, 7.349], [7.049, 1.569, 0.873], [10.0, 3.519, 10.007], [8.051, 6.151, 8.811], [10.41, 1.727, 7.927], [4.658, 8.039, 1.965], [3.118, 1.677, 4.723], [10.296, 7.573, 8.7], [2.951, 5.684, 1.243], [9.806, 9.874, 9.217], [4.982, 2.811, 2.443], [6.504, 4.078, 9.978], [0.69, 5.523, 5.017], [9.468, 10.074, 5.378], [3.952, 7.509, 10.239], [4.629, 1.798, 6.991], [2.046, 1.951, 8.446], [2.237, 3.605, 2.577], [6.052, 1.532, 4.545], [7.576, 3.147, 3.373], [9.842, 4.798, 7.299], [8.496, 6.432, 2.525], [10.493, 3.18, 3.516], [8.896, 2.247, 5.787], [6.64, 6.564, 5.528], [5.667, 5.389, 1.66], [3.306, 9.689, 0.602], [1.243, 0.007, 10.414], [9.242, 6.526, 0.026], [6.114, 10.017, 1.715]], "Si": [[6.025, 2.914, 3.661], [8.926, 1.865, 7.382], [5.486, 9.093, 2.931], [2.043, 9.036, 6.592], [2.954, 2.376, 9.741], [2.563, 0.236, 0.545], [4.015, 7.928, 8.653], [10.675, 9.698, 4.302]]}}, "structure_relaxed_by_dft": {"cubic_cell_side_angstrom": 10.868, "positions_angstrom": {"Hf": [[0.732, 9.072, 9.403], [9.459, 9.13, 7.205], [6.526, 10.471, 8.199], [1.357, 4.538, 0.894], [2.77, 7.661, 1.1], [0.068, 1.723, 9.759], [9.004, 4.379, 2.802], [7.835, 0.595, 4.979], [2.765, 2.564, 6.601], [8.115, 7.258, 4.307], [10.103, 5.479, 9.252], [4.487, 0.278, 5.346], [4.75, 5.699, 5.942], [7.934, 5.649, 6.882], [5.374, 9.021, 0.058], [8.442, 8.209, 9.897], [1.847, 6.921, 4.461], [4.137, 4.604, 2.666], [7.914, 2.621, 10.431], [5.688, 3.081, 8.285], [10.442, 3.99, 5.485], [7.022, 5.556, 0.315], [8.032, 10.82, 1.212], [10.248, 7.424, 1.656], [1.429, 1.922, 3.543]], "O": [[9.884, 8.434, 3.478], [7.107, 9.963, 10.238], [8.313, 0.339, 7.303], [3.634, 6.053, 4.133], [1.012, 2.621, 5.603], [0.921, 8.003, 0.223], [9.006, 7.432, 6.159], [2.108, 0.89, 1.922], [8.305, 0.178, 3.165], [6.199, 4.553, 7.003], [3.6, 1.122, 10.518], [8.273, 4.086, 0.952], [9.381, 1.108, 10.868], [1.029, 5.456, 10.019], [3.982, 3.468, 9.282], [9.134, 8.969, 0.857], [3.029, 10.284, 6.391], [7.656, 8.77, 8.05], [6.275, 10.449, 6.113], [8.793, 5.132, 4.786], [5.313, 4.182, 4.427], [2.5, 8.514, 8.319], [4.437, 9.848, 3.857], [6.374, 1.371, 9.123], [1.019, 8.87, 5.041], [1.421, 7.608, 2.612], [0.332, 0.181, 3.711], [4.937, 9.296, 8.835], [6.664, 7.518, 10.759], [4.672, 6.856, 7.657], [2.742, 7.621, 6.074], [7.975, 2.901, 8.166], [6.753, 8.535, 3.718], [3.367, 4.379, 6.562], [1.66, 2.787, 10.712], [10.751, 5.378, 1.894], [0.637, 9.543, 7.331], [7.028, 1.572, 0.905], [9.97, 3.507, 9.97], [8.033, 6.133, 8.799], [10.386, 1.741, 7.89], [4.645, 8.011, 1.963], [3.123, 1.683, 4.713], [10.256, 7.568, 8.688], [2.953, 5.664, 1.225], [9.787, 9.869, 9.191], [4.966, 2.807, 2.42], [6.487, 4.079, 9.952], [0.695, 5.509, 5.016], [9.444, 10.053, 5.369], [3.944, 7.488, 10.217], [4.631, 1.77, 6.995], [2.026, 1.936, 8.437], [2.235, 3.603, 2.58], [6.035, 1.513, 4.521], [7.569, 3.133, 3.368], [9.833, 4.789, 7.286], [8.465, 6.411, 2.5], [10.487, 3.17, 3.492], [8.881, 2.246, 5.75], [6.624, 6.542, 5.504], [5.678, 5.39, 1.664], [3.301, 9.663, 0.613], [1.233, 0.001, 10.406], [9.223, 6.503, 0.026], [6.106, 9.987, 1.714]], "Si": [[6.013, 2.897, 3.639], [8.9, 1.874, 7.348], [5.468, 9.067, 2.926], [2.035, 9.029, 6.576], [2.938, 2.37, 9.727], [2.556, 0.234, 0.554], [4.006, 7.908, 8.633], [10.645, 9.678, 4.286]]}}, "run_times": ["melt and quench on the learned potential PET-MAD-S 1.6 (with VASP's single points, to correct its pressure), 3 runs (99 atoms): 5,259 to 6,673 s each on 4 vCPUs (AMD EPYC).", "r²SCAN+rVV10 relaxation in VASP, 6 runs (99 to 102 atoms): 273 to 834 s each on 16 vCPUs (AMD EPYC, Intel Xeon).", "r²SCAN response to a field in VASP, 4 runs (99 to 102 atoms): 1,004 to 1,552 s each on 16 vCPUs (AMD EPYC, Intel Xeon).", "r²SCAN+rVV10 force constants in VASP, 4 runs (99 to 102 atoms): 426 to 570 s each on 16 vCPUs (AMD EPYC, Intel Xeon).", "r²SCAN+rVV10 elastic constants in VASP, 6 runs (99 to 102 atoms): 722 to 988 s each on 16 vCPUs (AMD EPYC, Intel Xeon).", "HSE06 levels in VASP, 4 runs (99 to 102 atoms): 149 to 307 s each on 16 vCPUs (AMD EPYC, Intel Xeon).", "r²SCAN optical spectrum in VASP, 4 runs (99 to 102 atoms): 424 to 662 s each on 16 vCPUs (AMD EPYC, Intel Xeon).", "melt and quench on the learned potential PET-MAD-S 1.6, 3 runs (99 to 102 atoms): 3,770 to 7,107 s each on 4 vCPUs (AMD EPYC, Intel Xeon)."]}